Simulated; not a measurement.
{"formula": "CaY5Rh6", "space_group": "Immm", "property": "orbital make-up of the electronic states", "method": {"name": "r²SCAN, with Löwdin's projections of the states", "program": "our DFT code", "known_error": "In our tests on 61 crystals, our DFT code and VASP agreed within 0.05 eV on a centre and 1 point on a share nine times in ten, but another choice of orbitals often changes a share by 10 to 60% of itself, and typically moves a centre by 0.1 eV, or by 0.3 for an early metal's d and 0.7 for a metal's p."}, "notes": ["Our DFT code projects the states on free atoms' orbitals, made orthogonal by Löwdin's method, and our own script averages over energy, so counts and shares are approximate.", "A shell's centre is the mean energy of the middle 80% of its filled states, over all its element's atoms, and its marks are the means around their 10% and 90% points. Its count includes its share of the bonds, so a formally empty shell has one too.", "Energies are from the Fermi level, and states are counted down to −12 eV, or −17 for Y 4d. A shell may have gaps between its marks, so its centre is a mean and needn't be a level. Weight in a distant band can pull a mark far out, and the centre too.", "Densities of states are of both spins, and are converged to about 5%, except beside narrow peaks and in dips. Those at the Fermi level are averaged over about 0.1 eV, so beside a steep edge they take in its tail.", "The rest of the states lies in shells that aren't named, such as most elements' outer s, or in no orbital, as between the atoms. Most metals' empty p shells aren't projected on, so their neighbours' counts and shares take in part of that weight.", "The empty d shell of Ca is projected on for the shares, and not for the counts.", "The d shells of Ca and Y are wide enough to take in part of the neighbours' states, so their weight in the filled states and at the Fermi level can be too high."], "values": {"filled_shells": {"Y 4d": {"electrons_per_atom": 2.0, "centre_eV": -2.44, "lower_mark_eV": -3.6, "upper_mark_eV": -0.7}, "Rh 4d": {"electrons_per_atom": 8.5, "centre_eV": -2.31, "lower_mark_eV": -3.3, "upper_mark_eV": -1.3}}, "states_at_the_fermi_level_per_eV_per_atom": 0.36, "mean_states_per_eV_per_atom_in_ranges_from_the_fermi_level": {"−1.5 to 0 eV": 0.6, "−0.3 to 0 eV": 0.36, "0 to 0.3 eV": 0.39, "0 to 1.5 eV": 0.53}, "shares_at_the_fermi_level_percent": {"Rh 4d": 41, "Y 4d": 33, "Ca 3d": 4, "the rest": 23}, "states_at_the_fermi_level_per_eV_per_atom_of_its_element": {"Ca 3d": 0.16, "Y 4d": 0.29, "Rh 4d": 0.3}}, "structure": {"cell": {"a": 4.831, "b": 6.82, "c": 14.447}, "sites": [["Ca", "2a", 0, 0, 0], ["Y", "2d", 0.5, 0, 0.5], ["Y", "4i", 0, 0, 0.3319], ["Y", "4j", 0.5, 0, 0.1626], ["Rh", "4h", 0, 0.2398, 0.5], ["Rh", "8l", 0, 0.255, 0.1699]], "relaxed_in": "r²SCAN", "starting_structure": "a calculated one from the Alexandria database"}, "ground_state": {"method": "r²SCAN", "program": "our DFT code", "energy_above_hull_meV_per_atom": 0, "magnetic_order": "none"}, "notes_on_the_results": {"notes": ["Within 1.5 eV of the Fermi level the density of states, per eV and atom and averaged over about 0.1 eV, is highest (1.78) at the lower end of that range. Within 1.5 eV of the Fermi level it is lowest (0.35) at −0.05 eV."]}, "run_times": {"this_property": ["Our DFT code, r²SCAN single point with density of states, 2 runs (12 atoms, 8×8×8 k-mesh, 14×14×14 k-mesh for the density of states): 58 to 71 s each on 16 vCPUs (AMD EPYC).", "Of these, the runs added for the analysis of the shells (methods run: r²SCAN) used 19 vCPU-minutes.", "Of these, the runs added for the analysis of the Fermi level (methods run: r²SCAN) used 15 vCPU-minutes.", "A calculation may also rest on runs that weren't added for it."]}}